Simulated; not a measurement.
{"formula": "YAg3F7", "space_group": "Cm", "property": "relaxed structure and formation energy", "method": {"name": "r²SCAN", "program": "dft", "known_error": "On oxides and halides in our tests, it missed measured formation enthalpies by 0.07 eV per atom and volumes by 1% on average. Its competing phases and elements may have used any of our builds. Put on one zero, their energies agreed within 0.13 meV per atom in nine of ten, but about one magnetic run in fifty ended in another state."}, "notes": ["DFT took every step of the relaxation. No distortion of lower symmetry was looked for, except any that an order of spins or orbitals brings, so the crystal may be unstable against one.", "The hull is built from a list of measured and predicted phases of these elements, in the same method. Most of those were relaxed by a learned potential and then loosely by DFT, which in a few left the potential's cell as it was.", "In our tests the cohesive energies of 22 transition metals missed by 0.4 eV per atom on average, and a compound carries its elements' errors in proportion.", "The states at the Fermi level are averaged over about 0.1 eV.", "A label such as Ag1 counts that element's sites, in the structure's order.", "The formation energy is relative to fcc Ag, hcp Y (ferromagnetic in r²SCAN, unlike the real metal; the moments lower that metal by about 40 meV per Y atom) and F₂ molecules.", "Our list of phases has no other structure of this formula, so none was compared.", "Without a U, r²SCAN can turn an insulating oxide or halide with moments into a metal.", "r²SCAN can give a metal moments that are too large, or that the real one lacks, and can choose the wrong order."], "caution": "Some of these results are doubtful; see the notes after them.", "structure": {"cell": {"a": 8.05, "b": 7.636, "c": 6.444, "beta": 122.92}, "sites": [["Ag", "2a", 0, 0, 0], ["Ag", "4b", 0.0059, 0.2676, 0.4922], ["Y", "2a", 0.4503, 0, 0.9572], ["F", "2a", 0.1223, 0, 0.6839], ["F", "2a", 0.3344, 0, 0.213], ["F", "2a", 0.6806, 0, 0.8762], ["F", "4b", 0.1118, 0.2884, 0.2317], ["F", "4b", 0.3825, 0.2403, 0.7298]], "relaxed_in": "r²SCAN", "before_relaxation": {"source": "a calculated one from the Alexandria database", "space_group": "Cm", "cell": {"a": 8.195, "b": 7.813, "c": 6.568, "beta": 122.75}, "sites": [["Ag", "2a", 0, 0, 0], ["Ag", "4b", 0.0058, 0.2673, 0.4943], ["Y", "2a", 0.4517, 0, 0.9608], ["F", "2a", 0.1288, 0, 0.6882], ["F", "2a", 0.3312, 0, 0.2105], ["F", "2a", 0.6883, 0, 0.8947], ["F", "4b", 0.1058, 0.2898, 0.2339], ["F", "4b", 0.3893, 0.238, 0.7353]]}}, "values": {"formation_energy_eV_per_atom": -2.353, "energy_above_hull_meV_per_atom": 70, "cohesive_energy_eV_per_atom": 4.07, "band_gap_eV": 0.0, "states_at_fermi_level_per_eV_per_atom": 0.46, "unenhanced_sommerfeld_coefficient_mJ_per_K2_per_mol_of_atoms": 1.08, "density_g_per_cm3": 5.45, "volume_Å3_per_atom": 15.11, "magnetic_order": "ferromagnetic", "kind_of_order_is_decided_in_this_method": false, "net_moment_μB_per_formula_unit": 1.0, "dimensions_of_bonding": 3, "is_polar": true, "nearest_neighbours_Å": {"Y–F": 2.18, "Ag–F": 2.23}, "neighbours": {"Ag1 and Ag2": "7 F at 2.23 to 2.73 Å", "Y": "7 F at 2.18 to 2.29 Å", "F1": "1 Y at 2.24 Å and 3 Ag (2 at 2.31 and 1 at 2.70 Å)", "F2": "3 Ag (1 at 2.26 and 2 at 2.37 Å) and 1 Y at 2.29 Å", "F3 and F4": "1 Y at 2.18 to 2.22 Å and 3 Ag (1 at 2.24 to 2.26 and 2 at 2.54 to 2.73 Å)", "F5": "1 Y at 2.22 Å and 3 Ag (1 at 2.23, 1 at 2.46 and 1 at 2.56 Å)"}, "shortest_distances_of_other_pairs_Å": {"Ag–Ag": 3.55, "Ag–Y": 3.68}, "lowest_mixture_of_other_formulas": [{"formula": "YAgF4", "space_group": "Pnma", "share_of_atoms": 0.545, "formation_energy_eV_per_atom": -3.386, "structure_is_by_analogy": true}, {"formula": "Ag3F4", "space_group": "I-42d", "share_of_atoms": 0.318, "formation_energy_eV_per_atom": -1.241, "structure_is_by_analogy": true}, {"formula": "AgF2", "space_group": "Pbca", "share_of_atoms": 0.136, "formation_energy_eV_per_atom": -1.328, "structure_is_from": "the Materials Project"}], "energy_above_that_mixture_meV_per_atom": 70, "lower_form_from_a_second_start": {"space_group": "Cm", "cell": {"a": 8.054, "b": 7.707, "c": 6.723, "beta": 127.33}, "sites": [["Ag", "2a", 0, 0, 0], ["Ag", "4b", -0.0027, 0.2591, 0.491], ["Y", "2a", 0.4534, 0, 0.9593], ["F", "2a", 0.0946, 0, 0.6884], ["F", "2a", 0.3726, 0, 0.229], ["F", "2a", 0.6476, 0, 0.8358], ["F", "4b", 0.1555, 0.2918, 0.226], ["F", "4b", 0.3443, 0.2423, 0.7324]]}}, "notes_on_the_results": {"notes": ["In a separate calculation of its elastic constants at 0 K, a strain lowered the structure's energy, so it came out mechanically unstable. These values are for it undistorted.", "Through its 7 F, each Ag shares edges with 6 Ag and 3 Y, and corners with 2 Ag and 1 Y. Through its 7 F, Y shares edges with 9 Ag, and corners with 3 Ag.", "Started from a learned potential's guess instead, DFT relaxes the crystal into another form, with space group Cm and 15.08 Å³ per atom, which is 5 meV per atom lower, and which the energy above the hull doesn't count. That form is ferromagnetic, with moments of up to 0.29 μB within atomic spheres.", "Neighbours in that form: Ag1 has 7 F at 2.34 to 2.63 Å. Ag2 has 7 F at 2.23 to 2.76 Å. Y has 7 F at 2.17 to 2.30 Å. F1 has 3 Ag (2 at 2.26 and 1 at 2.63 Å) and 1 Y at 2.30 Å. F2 and F5 have 1 Y at 2.23 to 2.27 Å and 3 Ag at 2.23 to 2.56 Å. F3 and F4 have 1 Y at 2.17 to 2.21 Å and 3 Ag (1 at 2.23 to 2.34 and 2 at 2.57 to 2.76 Å). The shortest Ag–Y distance is 3.66 Å and Ag–Ag 3.71 Å.", "The other values and the later notes are of the crystal, and not of that form.", "The magnetic order is undecided, since the lowest states are too close to rank with confidence.", "Its Fermi level lies about 0.2 eV below a gap of about 2.3 eV, with 1 hole between them for every 11 atoms."]}, "run_times": {"relaxation_and_ground_state": ["The learned potential PET-MAD, first guess at the structure, which DFT may not use (11 atoms): 18 s on 4 vCPUs (AMD EPYC).", "r²SCAN single point, 11 runs (11 atoms): from 13 s (120 k-points, light settings) to 28 s (60 k-points, spin-polarised) on 4 vCPUs (AMD EPYC), summing to 3.8 min.", "r²SCAN single point, 22 runs (spin-polarised): from 11 s (11 atoms, 120 k-points, light settings) to 6.5 min (44 atoms, 144 k-points) on 16 vCPUs (AMD EPYC), summing to 16 min.", "r²SCAN relaxation, 3 runs (11 atoms, spin-polarised): from 21 s (100 k-points, 6 steps) to 73 s (245 k-points, 5 steps) on 16 vCPUs, summing to 2.2 min.", "r²SCAN single point with band energies, 2 runs (11 atoms, 600 k-points, spin-polarised): 34 s (bands at 13 k-points) and 91 s (bands at 381 k-points) on 16 vCPUs (AMD EPYC).", "Together these used 5.6 vCPU-hours."]}}